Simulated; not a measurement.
{"material": "amorphous Si₀.₇Y₀.₃O₁.₈₅ on GaN", "family": "amorphous insulators on GaN and silicon carbide", "design": {"channel": "GaN", "host": "Si", "guest": "Y", "share": 0.3, "nitrogen": 0}, "what": "one cell of amorphous Si₀.₇Y₀.₃O₁.₈₅", "formula": "Y12O74Si28", "method": "Quenched from the melt with the learned potential PET-MAD, which also gave the vibrations, and relaxed with its cell in r²SCAN (our DFT code). The gap with vibrations is from one snapshot, so its difference from the gap at rest is noisy. A gap is at Γ. It passes over one filled level for every 20 anions, and up to as many empty ones that are spread over fewer than ten atoms. The optical permittivity is from r²SCAN in VASP.", "check_against_measurements": {"summary": "Barriers for holes were compared with 18 photoemission values from three groups, mostly of simple oxides on GaN. A change of insulator within one group's values was 0.63 eV off, against 1.03 eV for predicting no change, but among the metal oxides alone it was hardly better than predicting no change. Barriers for electrons failed the same check (1.6 eV off, no better than no change), and oxynitrides, the interface's own dipole and the other properties are unchecked.", "properties": {"barrier for holes": {"bar": "missed, with an error in a change of 0.63 eV, where 0.5 was allowed and predicting no change gives 1.03", "least_change_taken_as_resolved": "0.65 eV"}}, "failed": {"barrier for electrons": "an error in a change of 1.63 eV, against a bar of 0.50 and 1.60 for predicting no change"}}, "caveats": ["The hybrid's gaps of these glasses can miss those of real films by about 2 eV either way. Silica's is 9.9 eV against a measured 8.9 (Afanas'ev and Stesmans, 2000), and MgO's barriers on GaN are 2.3 eV for holes and 0.1 for electrons, against a measured 1.2 and 2.8 (Supardan and colleagues, 2019)."], "caution": "Some of these results are doubtful; see the notes after them.", "quench_ps": 13.8, "partly_crystallised": false, "density_g_cm3": 3.129, "optical_permittivity_zz": 2.602, "gap_ev": {"r2scan": 4.845, "hse06": 5.959, "dielectric_dependent_pbe0": 8.044, "dielectric_dependent_pbe0_with_vibrations": 7.554}, "cations": {"Si": {"anions_around": 4.036, "median_bond_angstrom": 1.626}, "Y": {"anions_around": 6.583, "median_bond_angstrom": 2.326}}, "largest_force_left_ev_angstrom": 0.051, "structure_from_learned_potential": {"lattice_angstrom": [[11.78, 0.0, 0.0], [0.0, 11.78, 0.0], [0.0, 0.0, 11.78]], "sites_fractional": [["Y", 0.3678, 0.2716, 0.8607], ["Si", 0.5056, 0.7697, 0.1613], ["Si", 0.6647, 0.6717, 0.8414], ["Si", 0.7672, 0.2497, 0.242], ["Si", 0.2677, 0.9972, 0.734], ["O", 0.5392, 0.6736, 0.5137], ["O", 0.7304, 0.3252, 0.3527], ["O", 0.7411, 0.4052, 0.9825], ["Si", 0.0559, 0.3819, 0.8147], ["O", 0.2374, 0.2895, 0.5843], ["O", 0.2193, 0.7746, 0.2428], ["O", 0.4651, 0.2836, 0.7146], ["Si", 0.236, 0.7879, 0.3762], ["O", 0.065, 0.1283, 0.1263], ["O", 0.5908, 0.4964, 0.1394], ["O", 0.0392, 0.0951, 0.916], ["O", 0.2045, 0.8817, 0.7776], ["O", 0.1786, 0.6744, 0.4368], ["O", 0.6456, 0.2521, 0.1694], ["Si", 0.1765, 0.1727, 0.5562], ["O", 0.9422, 0.3547, 0.887], ["Y", 0.7674, 0.3235, 0.5391], ["Si", 0.4598, 0.6733, 0.4006], ["Si", 0.3158, 0.3159, 0.2802], ["O", 0.2075, 0.0607, 0.6302], ["O", 0.2467, 0.5293, 0.6856], ["Y", 0.289, 0.4481, 0.5206], ["O", 0.8073, 0.7309, 0.2554], ["O", 0.1161, 0.4977, 0.8609], ["Si", 0.1545, 0.4812, 0.2025], ["O", 0.009, 0.0444, 0.363], ["Y", 0.6901, 0.961, 0.9541], ["Si", 0.8747, 0.0454, 0.3773], ["O", 0.3373, 0.4561, 0.8878], ["O", 0.0289, 0.3929, 0.6807], ["O", 0.3661, 0.7723, 0.4176], ["O", 0.7575, 0.7343, 0.4808], ["Y", 0.8157, 0.6681, 0.6389], ["O", 0.8638, 0.3096, 0.1703], ["Y", 0.4194, 0.4961, 0.0582], ["O", 0.7991, 0.6668, 0.8327], ["Si", 0.9913, 0.4973, 0.6021], ["O", 0.3991, 0.967, 0.7281], ["Si", 0.5124, 0.6261, 0.6397], ["Si", 0.1559, 0.162, 0.9033], ["O", 0.9614, 0.8758, 0.8659], ["O", 0.8041, 0.1214, 0.2859], ["O", 0.5244, 0.7052, 0.2819], ["O", 0.4946, 0.3092, 0.9941], ["Si", 0.2089, 0.1116, 0.1383], ["Si", 0.1452, 0.0216, 0.3634], ["O", 0.9163, 0.8185, 0.6719], ["O", 0.0014, 0.616, 0.668], ["O", 0.407, 0.3785, 0.1973], ["O", 0.2249, 0.202, 0.0141], ["O", 0.9616, 0.7099, 0.4074], ["Si", 0.432, 0.9957, 0.0808], ["O", 0.8573, 0.4843, 0.5695], ["O", 0.1951, 0.0128, 0.2397], ["O", 0.199, 0.13, 0.428], ["O", 0.1479, 0.2786, 0.8271], ["O", 0.2128, 0.4088, 0.3073], ["O", 0.6076, 0.5792, 0.9335], ["O", 0.2694, 0.2065, 0.2191], ["O", 0.9589, 0.0278, 0.6945], ["O", 0.8506, 0.0543, 0.0272], ["O", 0.387, 0.3113, 0.3969], ["O", 0.0386, 0.1913, 0.5687], ["Si", 0.8899, 0.924, 0.753], ["Si", 0.6762, 0.5124, 0.035], ["Si", 0.5474, 0.3686, 0.65], ["O", 0.6344, 0.6282, 0.7081], ["O", 0.7677, 0.9647, 0.7931], ["O", 0.4206, 0.5413, 0.3928], ["O", 0.6064, 0.7925, 0.864], ["O", 0.8386, 0.913, 0.3739], ["O", 0.2971, 0.0149, 0.0677], ["Si", 0.7644, 0.7261, 0.1285], ["Y", 0.0833, 0.7421, 0.7826], ["Si", 0.2478, 0.5394, 0.8211], ["Y", 0.9215, 0.4335, 0.0604], ["O", 0.8344, 0.8084, 0.0411], ["O", 0.4204, 0.7047, 0.0726], ["O", 0.6372, 0.7755, 0.1094], ["O", 0.027, 0.9233, 0.07], ["O", 0.6718, 0.368, 0.7129], ["O", 0.8456, 0.1082, 0.5012], ["O", 0.8443, 0.2212, 0.6823], ["O", 0.0871, 0.4077, 0.1137], ["O", 0.4241, 0.6965, 0.7091], ["O", 0.2497, 0.5531, 0.1316], ["Si", 0.573, 0.2126, 0.056], ["Si", 0.0611, 0.6172, 0.3959], ["Si", 0.9645, 0.8277, 0.9958], ["Y", 0.5422, 0.396, 0.3304], ["O", 0.1767, 0.9014, 0.4263], ["O", 0.4773, 0.4902, 0.6341], ["O", 0.4941, 0.1143, 0.1127], ["O", 0.2518, 0.6689, 0.8753], ["O", 0.7831, 0.5943, 0.0831], ["O", 0.5858, 0.3443, 0.5187], ["O", 0.2584, 0.098, 0.8345], ["Si", 0.8387, 0.7749, 0.3836], ["Si", 0.9848, 0.0562, 0.0421], ["O", 0.0648, 0.5687, 0.2664], ["O", 0.4622, 0.8993, 0.1779], ["Si", 0.9258, 0.1327, 0.6157], ["Y", 0.7647, 0.2751, 0.8479], ["Y", 0.2215, 0.726, 0.0759], ["Y", 0.4173, 0.8229, 0.8343], ["O", 0.0617, 0.5045, 0.4819], ["O", 0.6521, 0.1585, 0.9543], ["O", 0.4919, 0.9511, 0.9659], ["O", 0.0465, 0.7192, 0.9853]]}, "structure_after_r2scan": {"lattice_angstrom": [[12.198, 0.247, -0.276], [0.247, 11.247, -0.061], [-0.276, -0.061, 11.76]], "sites_fractional": [["Y", 0.3716, 0.267, 0.8572], ["Si", 0.5181, 0.7658, 0.1732], ["Si", 0.6719, 0.6492, 0.8454], ["Si", 0.7588, 0.2551, 0.2561], ["Si", 0.2705, 0.9888, 0.7185], ["O", 0.5563, 0.6566, 0.5245], ["O", 0.7171, 0.3208, 0.3702], ["O", 0.7329, 0.3823, 0.9894], ["Si", 0.0569, 0.4095, 0.8125], ["O", 0.2311, 0.2955, 0.5745], ["O", 0.2574, 0.7659, 0.2561], ["O", 0.4655, 0.255, 0.7163], ["Si", 0.2547, 0.7821, 0.3897], ["O", 0.0787, 0.1388, 0.1104], ["O", 0.5883, 0.4924, 0.143], ["O", 0.0535, 0.0943, 0.8963], ["O", 0.1808, 0.891, 0.7421], ["O", 0.1938, 0.6655, 0.442], ["O", 0.6381, 0.2504, 0.1818], ["Si", 0.1844, 0.1676, 0.5509], ["O", 0.946, 0.3905, 0.8729], ["Y", 0.7656, 0.3155, 0.5532], ["Si", 0.4719, 0.6696, 0.4119], ["Si", 0.3146, 0.3125, 0.2776], ["O", 0.2602, 0.0551, 0.5976], ["O", 0.2499, 0.5472, 0.6841], ["Y", 0.2888, 0.4564, 0.5179], ["O", 0.8346, 0.7486, 0.2424], ["O", 0.1225, 0.5319, 0.8512], ["Si", 0.1547, 0.4947, 0.1905], ["O", 0.0007, 0.0165, 0.339], ["Y", 0.6701, 0.9397, 0.9534], ["Si", 0.8777, 0.0446, 0.3759], ["O", 0.3397, 0.4591, 0.8867], ["O", 0.0428, 0.415, 0.675], ["O", 0.3793, 0.771, 0.4441], ["O", 0.7817, 0.6981, 0.4533], ["Y", 0.7873, 0.6679, 0.6326], ["O", 0.8514, 0.3285, 0.2065], ["Y", 0.4191, 0.4946, 0.0645], ["O", 0.7996, 0.6413, 0.8358], ["Si", 0.9829, 0.5149, 0.595], ["O", 0.3922, 0.9426, 0.7516], ["Si", 0.5164, 0.6052, 0.6455], ["Si", 0.1628, 0.1674, 0.8892], ["O", 0.9309, 0.8534, 0.8408], ["O", 0.7998, 0.1163, 0.2828], ["O", 0.5328, 0.7023, 0.2962], ["O", 0.4951, 0.3094, 0.9935], ["Si", 0.2135, 0.1024, 0.1314], ["Si", 0.1338, 0.0145, 0.3516], ["O", 0.7717, 0.8503, 0.6757], ["O", 0.98, 0.6467, 0.6558], ["O", 0.4054, 0.3701, 0.1997], ["O", 0.2387, 0.1827, 0.0049], ["O", 0.985, 0.7417, 0.4032], ["Si", 0.4348, 0.9905, 0.0907], ["O", 0.8558, 0.4795, 0.5724], ["O", 0.1832, 0.0006, 0.2288], ["O", 0.1627, 0.1377, 0.4164], ["O", 0.1502, 0.3015, 0.839], ["O", 0.2149, 0.4141, 0.2948], ["O", 0.6088, 0.5711, 0.9391], ["O", 0.2743, 0.1937, 0.2183], ["O", 0.9362, 0.9926, 0.6724], ["O", 0.8901, 0.2013, 0.0014], ["O", 0.3791, 0.3046, 0.3997], ["O", 0.066, 0.1591, 0.6122], ["Si", 0.8461, 0.934, 0.7496], ["Si", 0.6737, 0.497, 0.044], ["Si", 0.5454, 0.3365, 0.6516], ["O", 0.6342, 0.5974, 0.7164], ["O", 0.7778, 0.025, 0.8311], ["O", 0.4255, 0.5379, 0.3982], ["O", 0.6136, 0.7817, 0.8604], ["O", 0.8284, 0.9172, 0.3993], ["O", 0.3011, 0.9859, 0.0747], ["Si", 0.7711, 0.7202, 0.1265], ["Y", 0.089, 0.7444, 0.785], ["Si", 0.2546, 0.5519, 0.8198], ["Y", 0.9149, 0.3955, 0.0588], ["O", 0.8255, 0.7988, 0.0265], ["O", 0.4312, 0.7072, 0.0798], ["O", 0.6433, 0.7726, 0.1196], ["O", 0.9413, 0.9738, 0.0389], ["O", 0.6663, 0.3365, 0.7178], ["O", 0.877, 0.1305, 0.4924], ["O", 0.8646, 0.2157, 0.6906], ["O", 0.0807, 0.4211, 0.1052], ["O", 0.4313, 0.6842, 0.7101], ["O", 0.247, 0.5612, 0.1197], ["Si", 0.5684, 0.2091, 0.0659], ["Si", 0.0707, 0.6305, 0.3933], ["Si", 0.944, 0.8439, 0.9806], ["Y", 0.5359, 0.3771, 0.343], ["O", 0.1827, 0.8997, 0.4248], ["O", 0.4751, 0.468, 0.6342], ["O", 0.4789, 0.1211, 0.1162], ["O", 0.2649, 0.6864, 0.8805], ["O", 0.7794, 0.5797, 0.0918], ["O", 0.5814, 0.3109, 0.5227], ["O", 0.2518, 0.1069, 0.8062], ["Si", 0.8537, 0.7754, 0.3791], ["Si", 0.9871, 0.1043, 0.0164], ["O", 0.0772, 0.5914, 0.2608], ["O", 0.4783, 0.9032, 0.1945], ["Si", 0.9419, 0.124, 0.6214], ["Y", 0.7694, 0.2383, 0.8573], ["Y", 0.233, 0.753, 0.0846], ["Y", 0.4259, 0.796, 0.8531], ["O", 0.0487, 0.5185, 0.4759], ["O", 0.6477, 0.1362, 0.9795], ["O", 0.4923, 0.9397, 0.9781], ["O", 0.0595, 0.7705, 0.9943]]}, "notes_on_the_results": {"known_limit": "Against 12 measured cases on GaN and SiC, ten of this method's conduction edges were within about 0.8 eV, as often high as low. MgO's was about 3 eV too low, and that of an oxide of Al and Ti 1.5 eV too high. So a change in the barrier for electrons between insulators was no better than predicting none. "}, "run_times": ["r²SCAN and HSE06 on the channel's crystal in our DFT code (4 atoms): 11 s on 16 vCPUs (Intel Xeon).", "melt, quench and vibrations of the glass with PET-MAD, 6 runs (114 atoms): 1,018 to 1,078 s each on 4 vCPUs (Intel Xeon).", "r²SCAN relaxation of the glass in our DFT code, 6 runs (114 atoms): 362 to 572 s each on 16 vCPUs (AMD EPYC, Intel Xeon).", "levels of the glass in our DFT code, once with HSE06 and twice with dielectric-dependent PBE0, 6 runs (114 atoms): 192 to 746 s each on 16 vCPUs (AMD EPYC, Intel Xeon).", "melt and quench of the insulator on the channel with PET-MAD, 10 runs (291 atoms): 843 to 1,923 s each on 16 vCPUs (AMD EPYC, Intel Xeon).", "r²SCAN relaxation of the stack in our DFT code, 10 runs (381 atoms): 262 to 551 s each on 16 vCPUs (AMD EPYC, Intel Xeon)."]}